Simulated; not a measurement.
{"film": "amorphous In–Ga–Zn oxide (In:Ga:Zn = 10:1:1)", "defect": "one H in an oxygen vacancy", "method": "Plane-wave PAW DFT in VASP 6.6.1, with the potentials In_d, Ga_d_GW, Zn, O and H, at 450 eV, in a periodic amorphous cell of about 72 metal atoms, made self-consistent at the one k-point (¼, ¼, ¼). Each run begins with a rough one in PBEsol, which in a charged cell gives a BRMIX warning, as it starts from neutral atoms. Every run is a single point at a structure that r²SCAN relaxed in our DFT code, in a cell that a learned potential had quenched. A defect's structure is a minimum from a search about one site. It needn't be the lowest there, nor its charge the stable one. The cell has one defect for about 100 O, and a uniform background cancels any charge. Its O are matched to the perfect film's by the least movement, which also names any vacant site, and a distance from the defect is from the nearest of that site and its H. r²SCAN and LAK are meta-GGAs, and HSE06 is a screened hybrid. A shift is a core electron's binding energy, as XPS sees it, less its element's mean in the perfect cell. An initial-state shift has no hole, and is that of the depth of r²SCAN's 1s level, for the metals too. A shift with the hole comes from the cost in total energy of taking an electron from one atom's O 1s, In 3d, Ga 2p or Zn 2p shell and out of the cell, while the valence electrons relax, without spin, and the atoms and the other core electrons are held. That cost less the 1s level's depth is set against its mean over eight O, or two atoms of that metal, drawn at random from the perfect cell, and the difference is added to the initial-state shift. A defect's cell is aligned with the perfect one on the levels of the half of the atoms that lie furthest from the defect. The atoms described are any hydroxyl's O, the nearest metal to any H on metal and, where electrons are trapped, the nearby metal or pair of metals whose spheres gain most s electrons in r²SCAN. Beside an H, those must also match the metals that hold the electrons in our DFT code. If that leaves no O or no metal, the most changed one is added, which is that within 4 Å whose 1s level the defect moves most, up or down. In, Ga and Zn count as bonded to O within 2.65, 2.35 and 2.5 Å, and to H within 2.45, 2.2 and 2.25, and H to O within 1.3.", "film's_making": "The film is modelled by 7 cubic, periodic and stoichiometric cells of 177 atoms, with no surface and no hydrogen of their own. A learned potential cooled each from a melt, at 30 K/ps from 1,900 to 700 K, at no pressure. Most compositions were cooled more slowly, but those like this one then tend to crystallise. 1 more of this film's cells was dropped for beginning to crystallise. r²SCAN relaxed the cells to zero pressure, though a cube keeps a shear stress of about 1 GPa, and aged them: it put a vacancy (neutral, and +2) or a proton at each O, or a hydride beside each metal atom, relaxed, undid that and relaxed again, and kept any form that was over 0.04 eV lower with no O–O or metal–metal bond. A wider search can still find lower ones. A sputtered or ALD film isn't made so, and its structure may differ.", "known_errors": "An initial-state shift can have the wrong sign beside a defect: in our first 450 or so defects, r²SCAN's hole added 0.4 to 1.0 eV at a hydroxyl, and took 0.3 to 1.0 eV from a metal with trapped electrons, 0.2 ± 0.1 from a hydride's metal and 0.1 ± 0.2 from an O beside a vacancy. Beside a charged defect that was alone, with no free carriers, the shifts would be roughly 0.2 eV higher for each positive charge and lower for each negative one, which can be 100% of them, and that isn't added. The few drawn atoms leave the zero of the shifts with a hole unsure by about 0.04 eV, or 8% of a shift of 0.5 eV. In five defects' cells, a cutoff of 600 eV or four k-points moved r²SCAN's shifts by at most 0.01 eV, or 2% of their mean size. Between gases, such shifts were within about 5% of those of PySCF with all electrons, though each metal had only two or three gases. No larger cell was tried, and no second code has repeated a film.", "lab_check": "Against hydroxyls' measured O 1s shifts in eight crystalline hydroxides and oxyhydroxides, r²SCAN's were 14% (0.16 eV) off on average, mostly too small, which passes our bar of 25%. LAK's and HSE06's were 12% off. In amorphous InGaZnO₄, ZnGa₂O₄ and ZnAl₂O₄, seven separations of O 1s from a metal's line, less the same in that metal's own oxide, were 92% (0.23 eV) off in r²SCAN, which misses that bar, though the sources themselves scatter by 0.1 to 0.3 eV. The shifts of metal–metal bonds in GaSe and InSe had the right sign and were 33% too small, but are too few for a test. No shift at a vacancy or a hydride was checked.", "series": "XPS shifts: single H atoms in oxygen vacancies in amorphous In–Ga–Zn oxide (In:Ga:Zn = 10:1:1)", "cell": {"name": "cell 4, site 130", "atoms_with_no_defect": "In60 Ga6 Zn6 O105", "side_Å": 13.36, "film's_density_g/cm³": 6.57}, "charge": "+1", "hydrogen_is": "H on metal", "metals_about_the_vacant_site_in_the_perfect_film": "In2Ga", "atoms_within_4_Å_of_the_defect_or_described_below,_by_their_numbers_in_this_cell,_xyz_in_Å": "the vacant site: -0.25 0.37 -0.03; H 176: 0.00 0.00 0.00; Ga 64: 0.30 -1.21 1.05; In 13: 0.53 0.49 -2.28; In 27: -1.94 2.09 1.13; O 164: 2.16 1.29 -1.13; O 130: -0.56 1.49 2.54; O 118: 0.93 -2.66 0.20; O 88: -1.21 -1.63 2.02; O 114: 1.44 -0.84 2.45; O 172: -0.97 3.30 -0.24; O 151: -3.24 0.91 0.00; In 29: 1.08 3.13 -0.72; In 21: 1.83 1.16 2.35; O 141: -2.70 -1.54 -0.83; O 127: -1.46 0.35 -3.11; O 162: 0.72 -1.48 -2.89; O 78: 0.21 2.57 -2.69; In 20: -3.23 0.27 -1.97; O 99: 1.93 2.88 1.24; In 26: -3.14 -1.41 1.16; In 54: 1.15 -3.18 -1.80; O 148: -3.20 0.11 2.65", "atoms": [{"line": "O 1s of atom 164", "is": "the most changed O within 4 Å", "neighbours_(and_how_many_O_each_metal_has)": "In at 2.14 Å (5 O), In at 2.17 Å (5 O), In at 2.22 Å (5 O), In at 2.31 Å (6 O)", "from_the_defect_Å": 2.76, "in_the_perfect_film": "In at 2.16 Å (5 O), In at 2.18 Å (5 O), In at 2.20 Å (6 O), In at 2.22 Å (6 O)", "moved_from_there_Å": 0.09, "initial-state_shift_in_r²SCAN_eV": 0.34, "of_which_the_change_from_the_perfect_film_eV": 0.32, "shift_with_the_hole_eV": {"r²SCAN": 0.24, "LAK": 0.24, "HSE06": 0.28}}, {"line": "Ga 2p of atom 64", "is": "the nearest metal to an H on metal", "neighbours": "O at 1.79, 1.84 and 1.85 Å; H at 1.63 Å; nearest metal In at 3.11 Å", "from_the_defect_Å": 1.63, "in_the_perfect_film": "O at 1.81, 1.85, 1.86 and 1.87 Å; nearest metal In at 3.08 Å", "moved_from_there_Å": 0.13, "initial-state_shift_in_r²SCAN_eV": 0.22, "of_which_the_change_from_the_perfect_film_eV": 0.37, "shift_with_the_hole_eV": {"r²SCAN": 0.07, "LAK": 0.04, "HSE06": 0.05}}], "other_atoms_within_4_Å": {"columns": "the atom (and its neighbours), its distance from the defect in Å, its initial-state shift in r²SCAN, and the change in that from the perfect film, in eV", "rows": ["In 13 (5 O and 1 H, was 6 O) 2.39 0.28 0.42", "In 27 (4 O, was 5 O) 2.67 0.49 0.38", "O 130 (In4) 2.82 0.72 0.28", "O 118 (In2Ga) 2.83 -0.08 0.03", "O 88 (In3Ga) 2.87 0.23 0.17", "O 114 (In2Ga) 2.96 0.01 0.15", "O 172 (In3) 3.02 0.31 0.29", "O 151 (In3Ga) 3.04 0.32 0.09", "In 29 (5 O) 3.14 -0.09 0.18", "In 21 (5 O) 3.20 0.21 0.12", "O 141 (In3) 3.21 -0.11 0.11", "O 127 (In3Zn) 3.31 0.54 0.18", "O 162 (In3Zn) 3.32 0.19 0.16", "O 78 (In4) 3.48 -0.17 0.23", "In 20 (5 O) 3.56 -0.17 0.05", "O 99 (In3) 3.56 0.25 0.16", "In 26 (6 O) 3.59 0.00 0.08", "In 54 (5 O) 3.83 -0.20 0.03", "O 148 (In3) 4.00 -0.24 0.16"]}, "initial-state_shifts_in_r²SCAN_of_the_cell's_104_O": {"mean_change_from_the_perfect_film_of_the_13_within_4_Å_eV": 0.18, "greatest_eV": {"here": 0.87, "at_the_same_sites_in_the_perfect_film": 0.85}, "number_over_+0.8_eV": {"here": 1, "at_the_same_sites_in_the_perfect_film": 1}}, "rough_addition_to_the_shifts_beside_the_defect_if_it_were_alone,_with_no_background_or_free_carriers,_as_a_point_charge_in_the_film's_calculated_static_permittivity_eV": 0.17, "mean_seconds_for_one_hole_on_16_vCPUs,_with_the_last_two_starting_from_r²SCAN's_orbitals": {"the start in PBEsol": 270, "r²SCAN": 420, "LAK": 494, "HSE06": 2626}, "run_times": ["r²SCAN ground state, with core levels and field gradients, in VASP, 2 runs (177 atoms): 661 to 807 s each on 16 vCPUs (AMD EPYC, Intel Xeon).", "single points with a core hole in r²SCAN, then LAK, then HSE06, in VASP, 2 runs (177 atoms): 3,755 to 3,866 s each on 16 vCPUs (AMD EPYC, Intel Xeon).", "LAK ground state, with core levels and field gradients, in VASP (177 atoms): 772 s on 16 vCPUs (AMD EPYC).", "HSE06 ground state, with core levels and field gradients, in VASP (177 atoms): 4,080 s on 16 vCPUs (Intel Xeon)."]}